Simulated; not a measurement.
{"formula": "Ag2HgSnSe2S2", "space_group": "Fmm2", "property": "phonon spectrum", "method": {"name": "harmonic phonons by finite displacements in r²SCAN+rVV10", "program": "The DFT code for the forces and phonopy 4.13 for the interpolation, with our own scripts for the force constants and sums", "known_error": "In our tests on crystals that r²SCAN makes metals without moments, the entropy at 298 K was typically 2% from the measured one and at worst 13% too low (13 crystals), the highest optical frequency at Γ, without any longitudinal shift, typically 4% and at worst 14% (14), and the zone's boundary wasn't tested."}, "notes": ["The force constants are from frozen waves at 5 distinct wavevectors, on a superlattice that is at least 11 Å across. The softest waves were calculated again with more k-points.", "The electrons are smeared by 0.15 eV, which weakens any anomaly that comes from the Fermi surface.", "The sums over the modes are given whether or not the crystal survives to each temperature, and leave out anharmonicity, thermal expansion and the electrons' part.", "The k-points can move a metal's low modes far: in our tests a denser mesh raised one by half in one metal, and made a large imaginary one real in another.", "An instability that the Fermi surface causes between the calculated wavevectors could be missed, as could a weak one to a uniform strain.", "The Debye temperature is that of a Debye spectrum with the same mean frequency, and can lie far from the usual one, which rests on the sound waves.", "Wavevectors q are in the reciprocal axes of the conventional cell.", "The values leave out spin–orbit coupling.", "The remaining notes are on the crystal's structure and ground state.", "r²SCAN+rVV10 puts Cu's and Ag's filled d levels too high, so such a compound's gap is typically 0.6 to 1.1 eV too narrow, and can close."], "caution": "Some of these results are doubtful; see the notes after them.", "values": {"has_imaginary_modes": null, "highest_frequency_cm-1": 331, "optical_frequencies_at_gamma_cm-1": [6, 19, 31, 38, 53, 58, 100, 108, 113, 138, 157, 158, 164, 215, 216, 222, 235, 235, 262, 314, 321], "frequencies_at_zone_boundary_cm-1": {"q = (0, 0, 1)": [3, 16, 17, 25, 28, 32, 46, 55, 83, 90, 108, 116, 139, 157, 161, 168, 211, 220, 222, 235, 246, 260, 315, 327], "q = (0, 1, 0)": [11, 22, 22, 25, 31, 39, 45, 53, 90, 98, 109, 110, 135, 155, 160, 164, 214, 215, 225, 227, 244, 265, 311, 326], "q = (1, 0, 0)": [16, 23, 23, 24, 30, 36, 46, 48, 90, 100, 107, 109, 134, 155, 161, 163, 216, 217, 226, 231, 243, 264, 312, 331], "q = (1/2, 1/2, 1/2)": [19, 24, 27, 28, 36, 47, 53, 58, 84, 96, 107, 110, 149, 150, 151, 169, 208, 216, 230, 248, 248, 252, 313, 329]}, "dispersion_cm-1": {"(ζ, 0, 0)": {"ζ = 0": [0, 0, 0, 6, 19, 31, 38, 53, 58, 100, 108, 113, 138, 157, 158, 164, 215, 216, 222, 235, 235, 262, 314, 321], "ζ = 1/4": [10, 17, 19, 20, 31, 33, 40, 52, 61, 101, 111, 113, 146, 154, 158, 163, 215, 217, 227, 234, 245, 262, 317, 335], "ζ = 1/2*": [18, 20, 23, 29, 37, 39, 46, 51, 71, 105, 108, 110, 146, 152, 158, 162, 212, 224, 225, 234, 245, 266, 313, 328], "ζ = 3/4*": [18, 20, 24, 31, 35, 39, 43, 50, 83, 102, 108, 109, 138, 156, 158, 163, 213, 222, 226, 232, 244, 265, 313, 330], "ζ = 1": [16, 23, 23, 24, 30, 36, 46, 48, 90, 100, 107, 109, 134, 155, 161, 163, 216, 217, 226, 231, 243, 264, 312, 331]}, "(0, ζ, 0)": {"ζ = 0": [0, 0, 0, 6, 19, 31, 38, 53, 58, 100, 108, 113, 138, 157, 158, 164, 215, 216, 222, 235, 235, 262, 314, 321], "ζ = 1/4*": [5, 12, 16, 22, 30, 32, 42, 55, 57, 98, 108, 115, 138, 156, 158, 165, 208, 221, 225, 234, 241, 257, 313, 322], "ζ = 1/2*": [9, 20, 26, 27, 30, 46, 53, 54, 62, 95, 108, 117, 137, 152, 159, 167, 206, 218, 228, 239, 245, 249, 312, 324], "ζ = 3/4*": [12, 23, 24, 28, 31, 44, 46, 54, 82, 95, 109, 115, 136, 153, 160, 165, 210, 215, 227, 233, 243, 260, 311, 325], "ζ = 1": [11, 22, 22, 25, 31, 39, 45, 53, 90, 98, 109, 110, 135, 155, 160, 164, 214, 215, 225, 227, 244, 265, 311, 326]}, "(0, 0, ζ)": {"ζ = 0": [0, 0, 0, 6, 19, 31, 38, 53, 58, 100, 108, 113, 138, 157, 158, 164, 215, 216, 222, 235, 235, 262, 314, 321], "ζ = 1/4*": [7, 9, 11, 20, 23, 28, 39, 52, 57, 101, 109, 112, 138, 158, 158, 165, 214, 217, 222, 235, 238, 262, 314, 322], "ζ = 1/2*": [13, 14, 18, 22, 23, 33, 50, 52, 56, 104, 108, 112, 139, 157, 159, 166, 212, 219, 221, 235, 242, 261, 315, 324], "ζ = 3/4*": [12, 16, 17, 24, 27, 33, 47, 55, 70, 100, 107, 115, 139, 157, 160, 167, 211, 220, 221, 235, 245, 261, 315, 326], "ζ = 1": [3, 16, 17, 25, 28, 32, 46, 55, 83, 90, 108, 116, 139, 157, 161, 168, 211, 220, 222, 235, 246, 260, 315, 327]}}, "density_of_states": {"bin_width_cm-1": 20, "percent_of_modes": [6, 16, 12, 2, 5, 10, 2, 10, 5, 0, 8, 8, 8, 2, 0, 4, 4]}, "mean_frequency_cm-1": 138, "mean_frequency_by_element_cm-1": {"Ag": 71, "Hg": 54, "Sn": 138, "Se": 144, "S": 242}, "debye_temperature_of_the_mean_frequency_K": 265, "widest_gap_cm-1": 45, "branch_groups": [{"branches": 12, "range_cm-1": [0, 117], "kinetic_energy_percent": {"Ag": 43, "Hg": 23, "Sn": 16, "Se": 13}}, {"branches": 4, "range_cm-1": [134, 169], "kinetic_energy_percent": {"Se": 78, "Ag": 14}}, {"branches": 6, "range_cm-1": [206, 266], "kinetic_energy_percent": {"S": 61, "Se": 22, "Sn": 11}}, {"branches": 2, "range_cm-1": [311, 331], "kinetic_energy_percent": {"S": 83, "Sn": 17}}], "zero_point_energy_meV_per_atom": 25.7, "vibrational_free_energy_meV_per_atom": {"50 K": 23, "100 K": 15, "200 K": -15, "298 K": -56, "600 K": -224, "1000 K": -506}, "vibrational_entropy_J_per_K_mol_atoms": {"50 K": 11.2, "100 K": 21.1, "200 K": 35.1, "298 K": 44.3, "600 K": 61.3, "1000 K": 73.9}, "isochoric_heat_capacity_J_per_K_mol_atoms": {"50 K": 11.2, "100 K": 17.5, "200 K": 22.3, "298 K": 23.7, "600 K": 24.6, "1000 K": 24.8}, "isochoric_specific_heat_at_298_K_J_per_g_K": 0.25, "mean_on_site_force_constant_N_per_m": {"Ag": 51, "Hg": 61, "Sn": 193, "Se": 114, "S": 121}, "rms_displacement_along_one_axis_at_298_K_Å": null, "rms_displacement_along_one_axis_at_0_K_Å": null, "rms_displacement_by_axis_at_298_K_Å": null}, "structure": {"cell": {"a": 8.166, "b": 8.421, "c": 12.063}, "sites": [["Ag", "8b", 0.25, 0.25, 0], ["Hg", "4a", 0, 0, 0.2337], ["Sn", "4a", 0, 0, 0.734], ["Se", "8c", 0, 0.2415, 0.8607], ["S", "8d", 0.2375, 0, 0.6119]], "relaxed_in": "r²SCAN+rVV10", "starting_structure": "a calculated one from the Open Quantum Materials Database"}, "ground_state": {"method": "r²SCAN+rVV10", "program": "dft", "energy_above_hull_meV_per_atom": 33, "magnetic_order": "none"}, "notes_on_the_results": {"notes": ["No mode is imaginary at the wavevectors that were calculated. Between them the interpolation dips to 9i cm⁻¹ in a few modes, which is probably its own error. Calculated directly at q = (1/4, 0, 0), where it gave 5i, the lowest mode is 10 cm⁻¹.", "The mode of 3 cm⁻¹ at the zone-boundary point q = (0, 0, 1) is within the calculation's noise of zero, and so might be imaginary.", "The zone's boundary is listed only where a wave doubles the cell. The softest mode there has 78% of its kinetic energy on Ag and 17% on Se. Ag moves furthest.", "The displacements are unsettled and may be far off, and the sums at 50 to 200 K are less sure than the rest, since they rest on the longest waves, which the interpolation makes too soft.", "It's calculated as a metal, without LO–TO splitting, so if the real crystal has a gap, the top of each band of modes may be too low.", "The dispersion's lines are in the reciprocal axes of the conventional cell, and run from Γ up to the wave that doubles the primitive cell. A point with * is interpolated, which is least sure for the lowest branches, and can make a real mode imaginary. Here the interpolation may well make the lowest modes too soft."]}, "run_times": {"this_property": ["r²SCAN+rVV10 single point, 120 runs: from 20 s (8 atoms, 480 k-points) to 6.6 min (64 atoms, 60 k-points) on 16 vCPUs (AMD EPYC), summing to 3.6 h.", "phonopy, phonon spectrum and thermal properties from given force constants (8 atoms): 1 s on 4 vCPUs (Intel Xeon).", "phonopy, phonon density of states from given force constants (8 atoms): 1 s on 4 vCPUs (Intel Xeon).", "phonopy, phonon dispersion from given force constants (8 atoms): 1 s on 4 vCPUs (Intel Xeon).", "Together these used 57 vCPU-hours."]}}